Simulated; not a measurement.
{"formula": "Ca4RhAg", "space_group": "P4/mmm", "property": "optical response and colour of a metal", "method": {"name": "r²SCAN", "program": "dft", "known_error": "In our tests on 21 metals, its reflectance near 633 nm missed the measured one by 4 percentage points in the median, but by 19 to 28 in copper, TiN and AuAl₂, and in an earlier test by 38 in VN."}, "notes": ["The spectrum is that of independent particles, without local fields or spin–orbit coupling. The free electrons' damping isn't calculated, but taken as 0.1 eV. The transitions between bands are smeared by 0.1 eV, and their lifetimes, which would smooth peaks and dips, are left out.", "A reflectance is a flat surface's at normal incidence, and the colour is that of its mirror reflection in daylight. They and ε are means over polarisations. The film is free-standing and has that mean ε, and the sunlight is AM1.5G. The sphere is far smaller than the wavelength, and a value for a range is a mean over photon energy. The dip is the lowest clear local minimum from 390 to 750 nm, and its place is only rough.", "The lowest plasmon is taken as the first energy at which ε₁ rises through zero with an ε₂ under 2, or under 5 if that zero is sharp. The strongest peak of energy loss can lie far higher. Over 8 eV ε₁ often grazes zero, so the plasmon can be many eV wide, and another zero could have counted. Its energy hasn't been tested against measurement."], "structure": {"cell": {"a": 4.985, "c": 7.169}, "sites": [["Ca", "4i", 0, 0.5, 0.2325], ["Rh", "1a", 0, 0, 0], ["Ag", "1d", 0.5, 0.5, 0.5]], "relaxed_in": "r²SCAN", "starting_structure": "a calculated one from the Alexandria database"}, "values": {"unscreened_plasma_energy_of_free_electrons_eV": 2.91, "polarisation_of_plasmon_and_onset": "none, as they are those of the mean ε", "lowest_plasmon_eV": 9.02, "interband_onset_eV": null, "reflectance_percent": {"450 nm": 57, "550 nm": 60, "633 nm": 68, "650 nm": 68}, "permittivity_at_633_nm": {"ε1": -11, "ε2": 12}, "dip_in_reflectance": {"wavelength_nm": 480, "reflectance_percent": 53}, "interband_ε2": {"0.5 eV": 15, "0.75 eV": 32, "1 eV": 34, "1.25 eV": 33, "1.5 eV": 29, "2 eV": 11, "3 eV": 4.5, "5 eV": 3.1}, "plasmonic_quality_−ε1/ε2_at_633_nm": 0.9, "colour_CIELAB": {"L*": 82, "a*": 6, "b*": 5, "C*": 8}, "sunlight_absorbed_by_an_opaque_piece_percent": 39, "daylight_through_a_10_nm_film_percent": 43, "width_of_hyperbolic_range_eV": 0.0, "absorption_of_a_small_sphere_in_water_um2_per_um3": {"400 to 700 nm": 34, "700 to 1350 nm": 4.7}, "mean_interband_ε2_from_800_to_2500_nm": 31}, "ground_state": {"method": "r²SCAN", "program": "dft", "energy_above_hull_meV_per_atom": 88, "magnetic_order": "none"}, "notes_on_the_results": {"notes": ["The mean ε₁ first rises through zero at 0.46 eV, but with an ε₂ of 21 that is too damped to count as a plasmon. The lowest zero that is sharp, or has little loss, is the plasmon at 9.02 eV. By axis, the lowest plasmons are: none under 8 eV (a zero at 0.45 eV is too damped) across c and 3.57 eV (a zero at 0.47 eV is too damped) along c.", "Up to 8 eV, the mean ε₂ of the transitions between bands has local peaks of 35 at 1.1 eV, 3.7 at 4.3 eV and 4.7 at 5.7 eV. It is already over 1 at 0.3 eV, the lowest energy that is looked at, so no onset is given. A clear window, in which it stays under 1 just above the plasmon, is looked for only where the plasmon lies under 5 eV.", "At 633 nm, depending on the polarisation, it reflects 67% across c and 71% along c, a contrast of 4 points.", "Between 0.5 and 5 eV, a small sphere of it in water absorbs with its most prominent peak at 3.28 eV, where its cross-section for each volume is 141 μm² per μm³ and ε is −3.1 + 1.7i. The sphere's plasmon needs ε₁ near −3.5 and a small ε₂.", "From 5.39 eV to 5.74 eV, ε₁ is negative for one polarisation and positive for another, and that is the widest of several such stretches. But to count as hyperbolic it has to be larger in size than ε₂ in both, and no such range is 0.05 eV wide. Within that stretch it comes nearest at 5.67 eV, where ε is −0.52 + 4.4i across c and 0.64 + 4.9i along c.", "The remaining notes are on the crystal's structure and ground state.", "The crystal lies 88 meV per atom above another structure of this formula, one from Alexandria in space group C2/c."]}, "run_times": {"this_property": ["r²SCAN single point with independent-particle optics (6 atoms, 360 k-points, 180-point k-mesh for the optics, 114 bands, k·p interpolation between the k-points): 76 s on 4 vCPUs (Intel Xeon)."]}}